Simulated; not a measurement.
{"formula": "NdScSi", "space_group": "I4/mmm", "property": "Bader charges", "method": {"name": "r²SCAN, with Bader's analysis of the density", "program": "our DFT code", "known_error": "In our tests on ten compounds of lanthanides with 4f in the core, our DFT code's charge on the lanthanide was 0.03 to 0.08 e higher than VASP's, and no other element's differed by more."}, "notes": ["A Bader charge is not an oxidation state: in a salt it's usually smaller, and in an alloy it also counts how the atoms share the space.", "Our own script averages the atoms' charges, and gives any maximum of the density on a bond between two like atoms of a non-metal or metalloid to those atoms.", "Electrons between the atoms, as in an electride, count as an atom's unless the density has a maximum there.", "The remaining notes are on the crystal's structure and ground state.", "Nd is calculated as trivalent, with its 4f electrons held in the core, so their moment and levels are left out. Its PAW file is pslibrary's, regenerated with an added f projector that was set by agreement with VASP.", "r²SCAN can give a metal moments that are too large, or that the real one lacks, and can choose the wrong order."], "structure": {"cell": {"a": 4.295, "c": 15.926}, "sites": [["Nd", "4e", 0, 0, 0.1775], ["Sc", "4c", 0, 0.5, 0], ["Si", "4e", 0, 0, 0.379]], "relaxed_in": "r²SCAN", "starting_structure": "a calculated one from the Materials Project"}, "values": {"mean_charges_e": {"Nd": 1.26, "Sc": 1.09, "Si": -2.26}, "mean_basin_volumes_Å3": {"Nd": 23.9, "Sc": 15.0, "Si": 33.9}, "electrons_outside_the_atoms_per_formula_unit": 0.09}, "ground_state": {"method": "r²SCAN", "program": "our DFT code", "energy_above_hull_meV_per_atom": 0, "magnetic_order_without_4f_moments": "ferromagnetic"}, "notes_on_the_results": {"notes": ["The density has maxima away from the nuclei, whose 0.09 electrons per formula unit belong to no atom."]}, "run_times": {"this_property": ["Our DFT code, r²SCAN single point with Bader charges (6 atoms, 576 k-points, spin-polarised): 44 s on 4 vCPUs (AMD EPYC)."]}}